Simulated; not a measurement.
{"formula": "C3HF6KO4S2", "space_group": "C2/c", "property": "spin–orbit splittings at the band edges", "method": {"name": "r²SCAN with spin–orbit coupling", "program": "dft", "known_error": "In our tests on 11 semiconductors with no atom heavier than tellurium, r²SCAN's split-off energies were typically 5% under the measured ones (in Carrier and Wei, arXiv:cond-mat/0403409), while its gaps are usually too narrow, and its spin splittings have had only one test against measurement (Sakano et al., arXiv:1205.3005)."}, "notes": ["The bands, and so the gap, were made self-consistent with spin–orbit coupling, with no atom moved.", "The crystal has an inversion, which with time reversal keeps every level twofold, so no band's spins are split.", "Coordinates of k are in the reciprocal axes of the conventional cell.", "The remaining notes are on the crystal's structure and ground state.", "The gap in r²SCAN+rVV10 is typically 20 to 30% too narrow, by our tests."], "caution": "The crystal's structure or ground state is in some doubt; see the notes after the results.", "values": {"r²SCAN_gap_without_the_coupling_eV": 5.64, "r²SCAN_gap_with_the_coupling_eV": 5.64, "valence_top_at": "zone-boundary point k = (0.5, 0.5, −0.5)", "conduction_bottom_at": "zone-boundary point k = (1, 0, 0)", "valence_spin_splitting_meV": 0, "valence_spin_splitting_coefficient_α_eV_Å": 0, "conduction_spin_splitting_meV": 0, "conduction_spin_splitting_coefficient_α_eV_Å": 0}, "structure": {"cell": {"a": 24.645, "b": 5.104, "c": 15.956, "beta": 118.09}, "sites": [["K", "8f", 0.0309, 0.0026, 0.3934], ["H", "8f", 0.1108, 0.2015, 0.705], ["C", "8f", 0.097, 0.405, 0.694], ["C", "8f", 0.1664, 0.2811, 0.1233], ["C", "8f", 0.1778, 0.4252, 0.3811], ["O", "8f", 0.0502, 0.2375, 0.0622], ["O", "8f", 0.0769, 0.1708, 0.2649], ["O", "8f", 0.0685, 0.3991, 0.8301], ["O", "8f", 0.0906, 0.3432, 0.5328], ["S", "8f", 0.0935, 0.4533, 0.0974], ["S", "8f", 0.0963, 0.4422, 0.2857], ["F", "8f", 0.1618, 0.1945, 0.0409], ["F", "8f", 0.1804, 0.3036, 0.4568], ["F", "8f", 0.1754, 0.0751, 0.1797], ["F", "8f", 0.2123, 0.2954, 0.3515], ["F", "8f", 0.1998, 0.3323, 0.9051], ["F", "8f", 0.2143, 0.4408, 0.1639]], "relaxed_in": "r²SCAN+rVV10", "starting_structure": "a measured one from the Crystallography Open Database"}, "ground_state": {"method": "r²SCAN+rVV10", "program": "dft", "energy_above_hull_meV_per_atom": 313, "magnetic_order": "none"}, "notes_on_the_results": {"notes": ["Without the coupling, neither edge is a threefold level that lies clear of the other bands, so no split-off energy is given.", "The remaining notes are on the crystal's structure and ground state.", "The crystal's relaxation moved far from the starting structure.", "Its volume ends 7% smaller than in the measured structure from which it began. The calculation leaves out thermal and zero-point expansion."]}, "run_times": {"this_property": ["r²SCAN single point, 2 runs (68 atoms): 10 s (12 k-points) and 15 s (54 k-points) on 16 vCPUs (AMD EPYC).", "r²SCAN single point with band energies, 3 runs (68 atoms, 12 k-points): from 18 s (bands at 11 k-points) to 48 s (bands at 61 k-points) on 16 vCPUs (AMD EPYC), summing to 95 s.", "r²SCAN+SOC single point with band energies (68 atoms, 12 k-points, with a search for the band edges over many further k-points): 56 s on 16 vCPUs (AMD EPYC).", "Together these used 47 vCPU-minutes."]}}